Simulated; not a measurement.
{"formula": "SrWON2", "space_group": "Pca2_1", "property": "dielectric response", "method": {"name": "r²SCAN perturbation theory, at 0 K", "program": "dft"}, "notes": ["In our tests on crystals that have gaps under 1.5 eV and no Pb or Bi, the electronic permittivity was up to 40% off.", "The indices and the reflectance, at normal incidence, hold well below the gap and above the vibrations, and the polarisability is by Clausius and Mossotti's relation. A single permittivity is a mean over directions, and the single index and the reflectance follow from the mean electronic permittivity. The principal indices are listed lowest first, and the birefringence is their spread.", "Tensors have x along a and y in the plane of a and b, and a Born tensor is that of the atom at its site's listed position, with a row for each direction of the field. An element's sites are numbered in the structure's order.", "The listed frequencies are harmonic, at Γ and transverse, with each degenerate set given once. Stability away from Γ wasn't calculated.", "The static permittivity is for a cell that keeps its shape, so it leaves out any part from a piezoelectric strain.", "The values leave out spin–orbit coupling.", "The remaining notes are on the crystal's structure and ground state.", "The gap in r²SCAN is typically 20 to 30% too narrow, by our tests."], "caution": "Some of these results are doubtful; see the notes after them.", "structure": {"cell": {"a": 5.558, "b": 5.577, "c": 8.393}, "sites": [["Sr", "4a", 0.2424, 0.2456, 0], ["W", "4a", 0.2363, 0.7381, 0.2396], ["O", "4a", 0.0441, 0.032, 0.2762], ["N", "4a", 0.0088, 0.4811, 0.7685], ["N", "4a", 0.2477, 0.7599, 0.0267]], "relaxed_in": "r²SCAN", "starting_structure": "a calculated one from the Open Quantum Materials Database"}, "values": {"static_permittivity": 38.2, "electronic_permittivity": 7.63, "ionic_permittivity": 30.5, "refractive_index": 2.76, "principal_refractive_indices": [2.589, 2.731, 2.952], "birefringence": 0.363, "reflectance_below_the_gap": 0.219, "electronic_polarisability_Å3_per_formula_unit": 10.7, "static_permittivity_tensor": [[50.5, 0, 0], [0, 39.5, 0], [0, 0, 24.5]], "electronic_permittivity_tensor": [[8.72, 0, 0], [0, 7.46, 0], [0, 0, 6.7]], "born_charges_e": [{"site": "Sr", "mean": 2.56, "tensor": [[2.47, -0.08, 0.22], [-0.02, 2.53, 0.06], [-0.04, -0.13, 2.66]]}, {"site": "W", "mean": 7.36, "tensor": [[7.81, -1.08, -0.22], [0.15, 8.06, -0.85], [-0.91, -0.19, 6.21]]}, {"site": "O", "mean": -3.23, "tensor": [[-3.09, 1.52, -0.13], [2.28, -4.71, -0.28], [0.13, -0.32, -1.91]]}, {"site": "N1", "mean": -3.59, "tensor": [[-5.17, -2.81, -0.11], [-2.16, -3.8, -0.17], [-0.47, -0.4, -1.78]]}, {"site": "N2", "mean": -3.09, "tensor": [[-2.03, 0.11, 0.26], [-0.03, -2.08, 0.8], [0.27, 0.15, -5.18]]}], "infrared_active_frequencies_cm-1": [73, 86, 88, 95, 114, 115, 117, 124, 139, 145, 152, 155, 156, 170, 179, 182, 214, 237, 260, 260, 271, 282, 311, 328, 335, 371, 374, 395, 433, 461, 488, 495, 506, 533, 560, 586, 733, 772, 793, 830, 990, 1007], "permittivity_that_each_adds": [4.01, 2.85, 1.83, 0.31, 0.07, 0.02, 1.17, 0.37, 0.07, 0.2, 0.16, 0.01, 0.42, 0.66, 0.02, 0.13, 0.0, 1.67, 0.0, 5.49, 0.03, 4.86, 2.16, 0.17, 0.44, 0.36, 0.05, 0.36, 0.35, 0.01, 0.08, 0.18, 0.0, 0.05, 0.04, 0.53, 0.16, 0.74, 0.02, 0.47, 0.0, 0.08], "other_optical_frequencies_cm-1": [94, 114, 127, 131, 167, 225, 266, 342, 356, 400, 423, 473, 565, 825, 1039], "highest_polar_longitudinal_frequency_cm-1": 1032}, "ground_state": {"method": "r²SCAN", "program": "dft", "energy_above_hull_meV_per_atom": 6, "magnetic_order": "none"}, "notes_on_the_results": {"notes": ["The k-mesh may be coarse for the vibrations. It wasn't refined further, since a small error in their forces would change the static permittivity by under 4%.", "The least direct gap is only 1.34 eV in r²SCAN, whose gaps are usually too narrow, so the electronic permittivity and the figures that grow with it may be too large. In our tests r²SCAN's ε∞ was 7% above measurement in GaAs, but 29% in Cu₂O, whose band edge has d states.", "Of the 30.5 that the ions add to the mean permittivity, 5.49 comes from the vibration at 260 cm⁻¹ (kinetic energy 45% N, 34% O and 20% W), 4.86 from that at 282 cm⁻¹ (53% O, 34% N and 13% W) and 4.01 from that at 73 cm⁻¹ (41% O, 37% N and 19% Sr). The polar vibrations' mean frequency, weighted by what each adds and taken over inverse squares, is 131 cm⁻¹.", "The lowest optical vibration's kinetic energy is 41% O, 37% N and 19% Sr, and the highest one's 92% N.", "The remaining notes are on the crystal's structure and ground state.", "The crystal lies 6 meV per atom above another structure of this formula, one from OQMD in space group P1."], "on_the_method": {"known_error": "In our tests against measurements, in r²SCAN, electronic permittivities over 5, in transition metals' compounds, were typically 16% too high (12 crystals), and static ones from 20 to 40 were 16% off (20, mostly measured at room temperature)."}}, "run_times": {"this_property": ["r²SCAN DFPT Γ-point phonons, permittivity and Born charges with their ground state (20 atoms, 90 k-points, further k-points of its own for the field's response): 2.6 min on 16 vCPUs (Intel Xeon)."]}}